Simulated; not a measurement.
{"formula": "ScNb3In2C2", "space_group": "P3m1", "property": "relaxed structure and formation energy", "method": {"name": "r²SCAN", "program": "dft", "known_error": "On alloys and other crystals with few anions or none in our tests, it missed measured formation enthalpies by 0.05 eV per atom and volumes by 1.5% on average. Its competing phases and elements may have used any of our builds. Put on one zero, their energies agreed within 0.13 meV per atom in nine of ten, but about one magnetic run in fifty ended in another state."}, "notes": ["A learned potential took the relaxation's first steps, and DFT finished it. No distortion of lower symmetry was looked for, except any that an order of spins or orbitals brings, so the crystal may be unstable against one.", "The hull is built from a list of measured and predicted phases of these elements, in the same method. Most of those were relaxed by a learned potential and then loosely by DFT, which in a few left the potential's cell as it was.", "In our tests the cohesive energies of 22 transition metals missed by 0.4 eV per atom on average, and a compound carries its elements' errors in proportion.", "The states at the Fermi level are averaged over about 0.1 eV.", "A label such as Nb1 counts that element's sites, in the structure's order.", "Our list of phases has no other structure of this formula, so none was compared."], "structure": {"cell": {"a": 3.208, "c": 14.617}, "sites": [["Sc", "1a", 0, 0, 0], ["Nb", "1a", 0, 0, 0.3414], ["Nb", "1b", "1/3", "2/3", 0.5027], ["Nb", "1b", "1/3", "2/3", 0.8327], ["In", "1a", 0, 0, 0.6678], ["In", "1b", "1/3", "2/3", 0.1745], ["C", "1c", "2/3", "1/3", 0.4213], ["C", "1c", "2/3", "1/3", 0.9123]], "relaxed_in": "r²SCAN", "before_relaxation": {"source": "a calculated one, made by putting other elements into a structure from the Materials Project or the Crystallography Open Database and relaxing it with the learned potential PET-OMat", "space_group": "P3m1", "cell": {"a": 3.237, "c": 14.596}, "sites": [["Sc", "1a", 0, 0, 0], ["Nb", "1a", 0, 0, 0.3417], ["Nb", "1b", "1/3", "2/3", 0.5031], ["Nb", "1b", "1/3", "2/3", 0.8335], ["In", "1a", 0, 0, 0.6688], ["In", "1b", "1/3", "2/3", 0.1744], ["C", "1c", "2/3", "1/3", 0.4221], ["C", "1c", "2/3", "1/3", 0.9116]]}}, "values": {"formation_energy_eV_per_atom": -0.596, "energy_above_hull_meV_per_atom": 10, "cohesive_energy_eV_per_atom": 6.01, "band_gap_eV": 0.0, "states_at_fermi_level_per_eV_per_atom": 0.24, "unenhanced_sommerfeld_coefficient_mJ_per_K2_per_mol_of_atoms": 0.56, "density_g_per_cm3": 7.36, "volume_Å3_per_atom": 16.28, "magnetic_order": "none", "dimensions_of_bonding": 3, "is_polar": true, "nearest_neighbours_Å": {"Nb–C": 2.19, "Sc–C": 2.25, "Nb–In": 3.04}, "neighbours": {"Sc": "3 C at 2.25 Å, 3 Nb at 3.07 Å, 3 In at 3.15 Å and 6 Sc at 3.21 Å", "Nb1 and Nb2": "3 C at 2.19 to 2.20 Å, 9 Nb at 3.00 to 3.21 Å and 3 In at 3.04 to 3.06 Å", "Nb3": "3 C at 2.19 Å, 3 In at 3.04 Å, 3 Sc at 3.07 Å and 6 Nb at 3.21 Å", "In1": "6 Nb at 3.04 Å and 6 In at 3.21 Å [anticuboctahedron]", "In2": "3 Nb at 3.06 Å, 3 Sc at 3.15 Å and 6 In at 3.21 Å [anticuboctahedron]", "C1": "6 Nb (3 at 2.19 and 3 at 2.20 Å) [CNb₆ octahedron, angles 86 to 94°]", "C2": "3 Nb at 2.19 Å and 3 Sc at 2.25 Å [CNb₃Sc₃ octahedron, angles 87 to 94°]"}, "lowest_mixture_of_other_formulas": [{"formula": "Sc2Nb4In3C3", "space_group": "C2/c", "share_of_atoms": 0.75, "formation_energy_eV_per_atom": -0.633, "structure_is_from": "OQMD"}, {"formula": "Nb2InC", "space_group": "P6_3/mmc", "share_of_atoms": 0.25, "formation_energy_eV_per_atom": -0.525, "structure_is_from": "the Materials Project"}], "energy_above_that_mixture_meV_per_atom": 10}, "notes_on_the_results": {"notes": ["Through its 3 C, Sc shares edges with 3 Nb, and corners with 6 Sc (Sc–C–Sc 91°) and 3 Nb. Through their 3 C, Nb1 and Nb2 each share edges with 3 Nb, and corners with 9 Nb (Nb–C–Nb 94 to 179°). Through its 3 C, Nb3 shares edges with 3 Sc, and corners with 3 Sc and 6 Nb (Nb–C–Nb 94°). That count leaves out In.", "The formation energy is relative to hcp Sc (ferromagnetic in r²SCAN, unlike the real metal; the moments lower that metal by about 40 meV per Sc atom), bcc Nb, tetragonal In and graphite.", "No lower state came from starting with parallel or opposed spins.", "Its electrons could fill whole bands, but these overlap the next by at least 1.28 eV."]}, "run_times": {"relaxation_and_ground_state": ["r²SCAN single point, 8 runs: from 9 s (8 atoms, 288 k-points, light settings) to 28 s (16 atoms, 144 k-points, spin-polarised, light settings) on 4 vCPUs (AMD EPYC), summing to 2.3 min.", "r²SCAN single point, 2 runs (16 atoms, 144 k-points, spin-polarised, light settings): 16 to 17 s each on 16 vCPUs (AMD EPYC).", "r²SCAN relaxation (8 atoms, 288 k-points, 5 steps): 20 s on 4 vCPUs (AMD EPYC).", "r²SCAN single point with band energies (8 atoms, 432 k-points, bands at 221 k-points): 25 s on 16 vCPUs (AMD EPYC).", "Together these used 26 vCPU-minutes."]}}